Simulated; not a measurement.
{"formula": "Ti2FeRhSb2", "space_group": "R3m", "property": "Mössbauer parameters", "of": {"nucleus": "121Sb"}, "method": {"name": "r²SCAN", "program": "dft", "known_error": "In our tests its isomer shifts missed 16 measured ones by 0.5 mm/s on average, and its quadrupole couplings missed 83 measured ones of various elements, three of them Sb's, by 10% in the median."}, "notes": ["The parameters are for atoms at rest. Velocities are for the γ ray of 37.13 keV. The coupling is eQVzz, for the ground level's tabulated quadrupole moment Q of −543 mb (Stone, IAEA, INDC(NDS)-0833, 2021). A site's number counts its element's sites in the structure's order.", "The hyperfine field rests on the calculated magnetic order, leaves out its orbital and dipolar parts, and isn't given as a value. At Sb in Pd₂MnSb it was 15% too large (Phys. Rev. C 13, OSTI 7362589).", "The isomer shift is against InSb, from the density at the nucleus by a straight line that is fitted to the measured shifts of 16 sites. In our tests that line put InSb itself at +0.47 mm/s, and not at zero. How well it ranks similar crystals hasn't been tested.", "Spin–orbit coupling is left out, which can move the gradients at and beside Sb. In our tests it moved some heavy elements' by next to nothing, and Bi's in Bi₂Se₃ by over half.", "The gradients are those of the magnetic state, whose order, uneven filling of the orbitals or slight distortion can give a site a gradient or an asymmetry that the structure's symmetry forbids.", "The remaining notes are on the crystal's structure and ground state.", "r²SCAN puts the magnetic metals Cr, Fe and Co too low in energy beside many of their compounds, so one that has been made can seem unstable, most of all where that element is among its competing phases.", "r²SCAN can give a metal moments that are too large, or that the real one lacks, and can choose the wrong order."], "values": {"sites": {"Sb1": {"isomer_shift_mm_per_s": 2.56, "quadrupole_coupling_mm_per_s": 1.87, "Vzz_1e21_V_per_m2": -4.25, "asymmetry": 0, "Vzz_axis": "along c (towards a neighbouring Fe)", "contact_hyperfine_field_T": null}, "Sb2": {"isomer_shift_mm_per_s": 2.81, "quadrupole_coupling_mm_per_s": -0.33, "Vzz_1e21_V_per_m2": 0.75, "asymmetry": 0, "Vzz_axis": "along c (towards a neighbouring Rh)", "contact_hyperfine_field_T": null}}, "mean_isomer_shift_mm_per_s": 2.68}, "structure": {"cell": {"a": 4.254, "c": 21.157}, "sites": [["Ti", "3a", 0, 0, 0], ["Ti", "3a", 0, 0, 0.4957], ["Fe", "3a", 0, 0, 0.1232], ["Rh", "3a", 0, 0, 0.6246], ["Sb", "3a", 0, 0, 0.2437], ["Sb", "3a", 0, 0, 0.7498]], "relaxed_in": "r²SCAN", "starting_structure": "a calculated one, made by putting other elements into a structure from the Materials Project or the Crystallography Open Database and relaxing it with the learned potential PET-OMat"}, "ground_state": {"method": "r²SCAN", "program": "dft", "energy_above_hull_meV_per_atom": 21, "magnetic_order": "antiferromagnetic"}, "notes_on_the_results": {"notes": ["At Sb1 the calculation gives a contact hyperfine field of size 1.0 T.", "At Sb2 the calculation gives a contact hyperfine field of size 14.6 T.", "By Löwdin's projections, Sb1's valence shell holds 1.55 s and 3.78 p electrons, of which the p orbital along the axis of Vzz holds 1.28 electrons, and the two across it 1.25 each on average; Sb2's valence shell holds 1.55 s and 3.87 p electrons, of which the p orbital along the axis of Vzz holds 1.28 electrons, and the two across it 1.30 each on average. These counts move charge from anions to cations, so they compare only between sites with like neighbours, and to about 0.03 electron. In our tests an imbalance of under 0.2 electron followed the gradient poorly. In a few test crystals an s electron was worth about −19 mm/s of shift, and a p electron +1."]}, "run_times": {"this_property": ["r²SCAN single point with electric field gradients, 2 runs (12 atoms, spin-polarised): 36 s (432 k-points) and 63 s (1,024 k-points) on 16 vCPUs (AMD EPYC).", "r²SCAN single point (12 atoms, 432 k-points, spin-polarised): 38 s on 16 vCPUs (AMD EPYC).", "Together these used 37 vCPU-minutes."]}}